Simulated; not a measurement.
{"formula": "Ti2(SO4)3", "space_group": "P-1", "property": "lattice thermal conductivity", "of": {"temperature_K": 300}, "method": {"name": "the phonons' Boltzmann equation with three-phonon, four-phonon and isotope scattering but none by spins, and wave-like tunnelling between branches, on forces from r²SCAN+U", "program": "The DFT code, phono3py 4.13 and FourPhonon 1.3, with our own scripts for the force constants", "known_error": "In our tests near 300 K, some in PBEsol, crystals that were too anharmonic for this method or had imaginary modes came out at 0.3 to 4 times the measured value."}, "notes": ["Those differ slightly, which adds to the error of any difference between the runs, and can by itself fail a check.", "The crystal is taken as perfectly ordered, and any mixing of its elements on one kind of site, as in a solid solution, would usually lower the conductivity, and greatly if their masses differ widely.", "The forces are those of the ferromagnetic state that was calculated, at 0 K. Heat that the spins carry is left out, and so is their scattering of phonons. That scattering would lower the lattice's part, above all where the spins are disordered. In our test at 300 K, MnF₂, MnO and MnTe, and NiO and Fe₂O₃ with a U, came out at 0.7 to 1.4 times their measured conductivities, but Cr₂O₃ at 3.4 times.", "An element's sites are numbered in the order in which the structure lists them.", "Wavevectors q are in the reciprocal axes of the conventional cell.", "The remaining notes are on the crystal's structure and ground state.", "r²SCAN+U can choose the wrong magnetic order, or give one to a crystal that really has none.", "A U can give moments to a compound with one d electron that really has none, as it does the metal SrVO₃, and VO₂, whose ions really pair.", "With a U, an order of the d orbitals can distort a crystal far more than it really does."], "caution": "Some of these results are doubtful; see the notes after them.", "values": {"conductivity_W_per_m_K": null}, "structure": {"cell": {"a": 8.4, "b": 8.406, "c": 8.924, "alpha": 62.94, "beta": 62.1, "gamma": 60.76}, "sites": [["Ti", "2i", 0.1438, 0.1425, 0.068], ["Ti", "2i", 0.3526, 0.3543, 0.4474], ["S", "2i", 0.0325, 0.4677, 0.2471], ["S", "2i", 0.2524, 0.9631, 0.7497], ["S", "2i", 0.4512, 0.7551, 0.2557], ["O", "2i", 0.02, 0.62, 0.0794], ["O", "2i", 0.1136, 0.2809, 0.2156], ["O", "2i", 0.1171, 0.893, 0.762], ["O", "2i", 0.1598, 0.4769, 0.3101], ["O", "2i", 0.1601, 0.5143, 0.6202], ["O", "2i", 0.2042, 0.9848, 0.9234], ["O", "2i", 0.2339, 0.1514, 0.6142], ["O", "2i", 0.2622, 0.8891, 0.2363], ["O", "2i", 0.3949, 0.2007, 0.907], ["O", "2i", 0.4511, 0.83, 0.7054], ["O", "2i", 0.465, 0.7685, 0.4083], ["O", "2i", 0.4657, 0.5593, 0.2892]], "relaxed_in": "r²SCAN+U (U = 1.4 eV on Ti)", "starting_structure": "a calculated one from the Materials Project"}, "ground_state": {"method": "r²SCAN+U", "program": "dft", "energy_above_hull_meV_per_atom": 9, "magnetic_order": "ferromagnetic", "kind_of_order_is_decided_in_this_method": false}, "notes_on_the_results": {"notes": ["The conductivity isn't settled, since the calculation gives its phonons a mean width of 9.1% of their frequencies, which is too wide for the method, whose limit is 8%. That width may be the method's error, since the crystal has stiff bonds, with phonons up to 1272 cm⁻¹, and where such bonds swing, as in a molecular ion, this method can overstate four-phonon scattering. Without four-phonon scattering, whose calculated rates are unsure once they are so high, the mean width would be 3.6%. The fitted force constants give no imaginary phonon.", "The solution itself came to 1.08 W/(m K), as a mean over directions. That and the figures below may be far off, and count as no values. In our tests, crystals that were too anharmonic mostly came out at 0.4 to 0.9 times their measured conductivities, but CuI at 4 times. The force constants were fitted to the forces in 142 randomly displaced supercells, with Born charges found by perturbation theory with PBEsol+U, on the crystal as relaxed in that, with a U of 4 eV on Ti.", "By direction, the solution came to 1.03 W/(m K) along a, 1.11 along b and 1.10 along c.", "The heat capacity is 1.93 MJ/(m³ K). In displacements as large as classical thermal motion's, the cubic forces are 14% of the harmonic ones. The strongest bonds set that figure, which says little of a loosely held atom. Over all the modes, most of which carry little heat, the phonons' widths are on average 9.1% of their frequencies, and would be 3.6% without four-phonon scattering. Four-phonon collisions make 33% of the scattering of those that carry the heat.", "Half of the heat is carried by phonons below 122 cm⁻¹, and nine tenths below 356, in a spectrum that reaches 1272 and whose widest gap runs from 676 to 1013. Half is carried by free paths of over 0.94 nm, in modes that hold 6.0% of the heat capacity. Half is carried by phonons that are faster than 1.9 km/s, and half by those that live longer than 0.54 ps. These medians follow whichever modes still carry the heat, so more scattering can raise them.", "By frequency, in steps of 50 cm⁻¹ from zero, the shares of the heat are 29, 14, 11, 9, 11, 9, 5 and 6%, with 5% above 400. By branch, counted from the lowest at each wavevector, the first 6 carry 9, 17, 7, 2, 1 and 2%, and the other 96 together 62%.", "These are the 8 modes with the largest shares of the heat on this mesh of 125 wavevectors, each with its number of equivalent wavevectors, its frequency, speed and lifetime, and their joint share: branch 2 at q = (1/5, 0, 0), ×2, 36 cm⁻¹, 3.6 km/s, 5.9 ps, 5.0%; branch 2 at q = (0, 1/5, 0), ×2, 34 cm⁻¹, 3.9 km/s, 3.6 ps, 3.6%; branch 2 at q = (1/5, 1/5, 1/5), ×2, 36 cm⁻¹, 3.5 km/s, 3.0 ps, 2.3%; branch 3 at q = (1/5, 1/5, 1/5), ×2, 45 cm⁻¹, 4.2 km/s, 1.6 ps, 1.9%; branch 2 at q = (1/5, 0, 1/5), ×2, 32 cm⁻¹, 2.8 km/s, 3.7 ps, 1.8%; branch 2 at q = (0, 1/5, 1/5), ×2, 31 cm⁻¹, 2.8 km/s, 3.5 ps, 1.6%; branch 1 at q = (1/5, 0, 1/5), ×2, 24 cm⁻¹, 2.5 km/s, 4.2 ps, 1.6%; branch 1 at q = (1/5, 1/5, 1/5), ×2, 32 cm⁻¹, 3.3 km/s, 2.2 ps, 1.6%. The modes nearest Γ also stand for the longer waves that the mesh misses, so their shares, and those of the lowest frequencies, depend on the mesh. The four-phonon rates are sampled at random, so the lifetime and share of a mode that is scattered mostly that way can be far off.", "It would be 35% higher without four-phonon scattering, the same with one isotope of each element, and the same by relaxation times, which treat every collision as resisting the flow. Tunnelling between modes gives 63% of it, or 0.67 W/(m K), which is left out of the shares of the heat above. Our own correction for the longest sound waves, which phono3py's mesh samples poorly, gives 4% of the conductivity. In grains of 100 nm, whose walls scatter every phonon, it is 1.06 W/(m K), or 98% as much. That includes 0.68 W/(m K) of tunnelling, which was calculated again with the walls' scattering added to the modes' widths. Of the heat in those grains, tunnelling aside, half is carried below 132 cm⁻¹ and nine tenths below 359, and the lowest three branches carry 31%. With tunnelling, the conductivity within such a grain is 1.01 W/(m K) along a, 1.10 along b and 1.09 along c. Tunnelling isn't calculated again for the mean values without four-phonon scattering and with one isotope of each element, but is held at 0.67 W/(m K).", "By the fitted force constants, the lowest optical mode at Γ is 55 cm⁻¹, with 91% of its kinetic energy on O (17% on O7 and 16% on O11); and the lowest mode of the waves that double the cell, at q = (0, 1/2, 0), is 37 cm⁻¹, with 76% of its kinetic energy on O (17% on O7 and 13% on O6) and 19% on S (14% on S2). Under 40 cm⁻¹ the fit can be off by tens of cm⁻¹, and can hide a weak instability. A mode can be low because its atoms are heavy, so these shares needn't show which atom is held most loosely.", "At 300 K its phonons are strongly damped. Heat then also shifts their frequencies, which is left out, and can change the value by a third or more. The widths and the four-phonon share may be too high, and the conductivity too low, since the crystal has stiff bonds, with phonons up to 1272 cm⁻¹, and where such bonds swing, as in a molecular ion, this method can overstate four-phonon scattering.", "A separate calculation of its harmonic spectrum, by frozen waves, found no imaginary mode at its own wavevectors.", "The remaining notes are on the crystal's structure and ground state.", "The crystal's relaxation began in space group R-3 with 34 atoms in the primitive cell, and didn't keep that symmetry.", "The magnetic order is undecided, since the lowest states are too close to rank with confidence.", "The gap depends on the order: in r²SCAN+U and on the same k-points, another state, with opposed spins and no net moment, has a gap that is 0.07 eV wider."]}, "run_times": {"this_property": ["Drawing of randomly displaced supercells: 10 s on 4 vCPUs (Intel Xeon).", "r²SCAN+U single point, 144 runs (spin-polarised): from 40 s (102 atoms, 4 k-points) to 16 min (170 atoms, 4 k-points) on 16 vCPUs (AMD EPYC), summing to 9.8 h.", "r²SCAN+U single point, 2 runs (4 k-points, spin-polarised): 26 min (170 atoms) and 39 min (102 atoms) on 16 vCPUs (AMD EPYC).", "PBEsol+U single point, 3 runs (34 atoms, spin-polarised): from 16 s (3×3×3 k-mesh) to 67 s (100 k-points) on 16 vCPUs (AMD EPYC), summing to 99 s.", "PBEsol+U search for the lowest filling of the orbitals (34 atoms, 8 k-points, spin-polarised, light settings): 3.0 min on 4 vCPUs (AMD EPYC).", "PBEsol+U relaxation (34 atoms, 3×3×3 k-mesh, spin-polarised, 9 steps): 54 s on 16 vCPUs (AMD EPYC).", "PBEsol+U single point with band energies, 3 runs (34 atoms, 100 k-points, spin-polarised): from 48 s (bands at 75 k-points) to 80 s (bands at 122 k-points) on 16 vCPUs (AMD EPYC), summing to 3.0 min.", "PBEsol+U DFPT permittivity and Born charges with their ground state (34 atoms, 48 k-points, 4×4×4 k-mesh for the field's response in a reduced basis, spin-polarised): 10 min on 16 vCPUs (AMD EPYC).", "phono3py and FourPhonon, phonon Boltzmann transport with three-phonon scattering and randomly sampled four-phonon processes, after a fit of force constants to given forces (34 atoms, 125 three-phonon q-points): 25 min on 32 vCPUs (AMD EPYC).", "Together these used 192 vCPU-hours."]}}